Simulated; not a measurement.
{"series": "the passivants of one O vacancy (at O125, a vacancy of O) in a stack of amorphous HfO₂ on amorphous InGa₃Zn₂O₈, by the passivant", "what_changes": "the passivant", "about": "These values are gathered from the members' own records, and the series may have further members that aren't given here. A pair of members is compared in the methods that have both. The methods disagree on it if two put it in opposite orders, each by more than any stated margin, and it's otherwise too close to tell if one is within that margin. Signs are counted likewise. A percentage is null where the mean size is within the margin. Agreement between methods doesn't show that they're right.", "quantities": [{"quantity": "the binding energy against the free atoms or radicals, in eV, with the Fermi level at mid-gap in amorphous InGa₃Zn₂O₈", "methods_and_checks": ["Plane-wave PAW DFT, with waves that fade out about a cutoff of 510 eV and end at 561, the one k-point (¼, ¼, ¼) and 0.01 eV of Gaussian smearing. The meta-GGA r²SCAN and the screened hybrid HSE06 each relaxed all the atoms, at a fixed lattice. The learned potential PET-MAD proposed the forms. Each defect is in its lowest held charge, and a group such as OH is whole unless a note says otherwise. A layer's band edges are calculated apart, in the same functional on a k-mesh, and lined up by the potential at its inner atoms. They are the bulk material's, and lack a thin layer's confinement, though a monolayer's are those of the lone sheet. A crystal's have r²SCAN's shift from spin–orbit coupling, which nothing else has, and a glass's lie in the tails of its bands. Against 10 measured activation energies of H₂'s reaction with dangling bonds and of the H's loss, with zero-point terms, HSE06 was 0.35 eV off on average (16% of their size). That missed our marks, but beat predicting no change between like cases. The others' mean misses were: HISS 0.36 eV (17%), r²SCAN 0.39 eV (18%). At the Si and Ge of a channel, its barriers counted from H₂ in the gas were on average 0.33 eV too low (21%), and its energies to free an H atom 0.48 eV too high (18%). Some of the measured barriers count from H₂ dissolved in the oxide, which could move that first error by 0.1 eV (6%) either way. Those are all in Si, SiGe, SiC or SiO₂, and no other material's, passivant's or step's energy was checked. r²SCAN's anharmonic X–H stretches were on average 2.6% from 12 measured ones, some of them on free surfaces. That failed our check, as it did no better between like cases than predicting no change. Against 10 measured levels of dangling bonds at Si and SiC under SiO₂, HSE06 was 0.58 eV off on average (28% of the gap). That failed our check, as it did no better between like cases than predicting no change. On Si its +1/0 levels were on average 0.31 eV too low (28%), and its 0/−1 levels 0.13 eV too high (12%). On SiC those of a C adatom over a second-layer C, which may not be the measured centre, were 2.01 eV too high (62%). Against 46 measured levels of main-group defects in bulk crystals, placed in the middle of such stacks' channels, HSE06 gave a value for 43, and was 0.13 eV off on average (7% of the gap). That missed our marks, but beat predicting no change between like cases. Against 24 measured levels of transition metals placed likewise, HSE06 was 0.18 eV off on average (13% of the gap). That passed our check. Against 9 measured levels in insulators, which are less surely assigned, HSE06 gave a value for 7, and was 0.54 eV off on average (8% of the insulator's calculated gap), mostly too low. That missed our marks, but beat predicting no change between like cases. Against 36 measured valence offsets at insulators, HSE06 was 0.73 eV off on average (36% of their size), mostly too low. That missed our marks, but beat predicting no change between like cases. HSE06's isotropic hyperfine couplings were a median of 22% from 9 measured ones. That missed our marks, but beat predicting no change between like cases."], "members": [{"member": "2 F", "note": "At mid-gap HSE06 has the charge +2 when bare, and 0 with the passivant. Bare: In HSE06's charge +2 every held start rebonded, so that the defect left the site at which it was made, or spread into the glass. A level to a charge that stayed includes that rearrangement, which needn't be undone when the carrier returns. With the passivant: In HSE06 these atoms have left their sites in the clean stack, by up to 1.6 Å: in charge +2 and +1, O61. The energies and levels of such a charge include that rearrangement. With the passivant: In charge 0 the atoms ended in different forms in HSE06 and r²SCAN, so part of their difference is one of structure. With the passivant: In HSE06's charge +2 the stack's own anions have bonded to each other (O61–O207), which takes two holes. A level that makes such a bond may be the stack's own, and the search reaches it beside only some defects.", "HSE06": 5.56, "HISS": 5.73, "r²SCAN": 6.9}, {"member": "2 H", "note": "At mid-gap HSE06 has the charge +2 when bare, and +4 with the passivant. In HSE06's charge +4 the passivant has left the vacancy's neighbours, and bonds only to O96 and O204. That charge's energies and levels are those of the open vacancy with the passivant beside it. In HSE06's charge +3 the passivant has left the vacancy's neighbours, and bonds only to O96 and O204. That charge's energies and levels are those of the open vacancy with the passivant beside it. Bare: In HSE06's charge +2 every held start rebonded, so that the defect left the site at which it was made, or spread into the glass. A level to a charge that stayed includes that rearrangement, which needn't be undone when the carrier returns. With the passivant: In HSE06 these atoms have left their sites in the clean stack, by up to 2.4 Å: in charge +4, O67, O184 and O231; in charge +3, O67 and O184; in charge +2, Zn50. The energies and levels of such a charge include that rearrangement. With the passivant: In charge 0 the atoms ended in different forms in HSE06 and r²SCAN, so part of their difference is one of structure. With the passivant: In HSE06's charge +3 and +2 the stack has rebonded well beyond the defect, and an atom over 5 Å away has moved by over 1 Å. Its energy and levels include that rearrangement.", "HSE06": 7.13, "HISS": 7.35, "r²SCAN": 6.54}, {"member": "F", "note": "At mid-gap HSE06 has the charge +2 when bare, and +1 with the passivant. Bare: In HSE06's charge +2 every held start rebonded, so that the defect left the site at which it was made, or spread into the glass. A level to a charge that stayed includes that rearrangement, which needn't be undone when the carrier returns.", "HSE06": 2.8, "r²SCAN": 3.45}, {"member": "H", "note": "At mid-gap HSE06 has the charge +2 when bare, and +3 with the passivant. In HSE06's charge +3 the passivant has left the vacancy's neighbours, and bonds only to O96. That charge's energies and levels are those of the open vacancy with the passivant beside it. Bare: In HSE06's charge +2 every held start rebonded, so that the defect left the site at which it was made, or spread into the glass. A level to a charge that stayed includes that rearrangement, which needn't be undone when the carrier returns. With the passivant: In r²SCAN charge +3 lies 0.91 eV lower, by its relaxation alone, once the defect has moved to a site nearby, which isn't counted here.", "HSE06": 3.14, "HISS": 3.44}, {"member": "N", "note": "At mid-gap HSE06 has the charge +2 when bare, and +4 with the passivant. In HSE06's charge +5 the passivant has left the vacancy's neighbours, and bonds only to O230 and O70. The vacancy has itself moved or spread, so that charge's energies and levels include a rearrangement, which the bare defect's may lack. In HSE06's charge +4 and +3 the passivated vacancy has moved or spread, by the test that the bare one has. Such a charge's energies and levels include that rearrangement. Bare: In HSE06's charge +2 every held start rebonded, so that the defect left the site at which it was made, or spread into the glass. A level to a charge that stayed includes that rearrangement, which needn't be undone when the carrier returns. With the passivant: In HSE06 these atoms have left their sites in the clean stack, by up to 2.5 Å: in charge +5 and +3, Zn50, O184 and O204; in charge +4, N261, Zn50, O184 and O204; in charge +2, Zn50 and O230; in charge +1, N261, Zn53, O184 and O204. The energies and levels of such a charge include that rearrangement. With the passivant: In HSE06's charge +5, +4, +3, +2 and +1 the stack has rebonded well beyond the defect, and an atom over 5 Å away has moved by over 1 Å. Its energy and levels include that rearrangement. ", "HISS": 2.89, "r²SCAN": 1.98}]}, {"quantity": "the energy that passivation takes up, in eV, with atoms exchanged with their elements and the Fermi level at mid-gap in amorphous InGa₃Zn₂O₈"}, {"quantity": "the level +2/+1 with the passivant, in eV over the valence edge of amorphous InGa₃Zn₂O₈", "methods_and_checks": ["Plane-wave PAW DFT, with waves that fade out about a cutoff of 510 eV and end at 561, the one k-point (¼, ¼, ¼) and 0.01 eV of Gaussian smearing. The meta-GGA r²SCAN and the screened hybrid HSE06 each relaxed all the atoms, at a fixed lattice. The learned potential PET-MAD proposed the forms. Each defect is in its lowest held charge, and a group such as OH is whole unless a note says otherwise. A layer's band edges are calculated apart, in the same functional on a k-mesh, and lined up by the potential at its inner atoms. They are the bulk material's, and lack a thin layer's confinement, though a monolayer's are those of the lone sheet. A crystal's have r²SCAN's shift from spin–orbit coupling, which nothing else has, and a glass's lie in the tails of its bands. Against 10 measured activation energies of H₂'s reaction with dangling bonds and of the H's loss, with zero-point terms, HSE06 was 0.35 eV off on average (16% of their size). That missed our marks, but beat predicting no change between like cases. The others' mean misses were: HISS 0.36 eV (17%), r²SCAN 0.39 eV (18%). At the Si and Ge of a channel, its barriers counted from H₂ in the gas were on average 0.33 eV too low (21%), and its energies to free an H atom 0.48 eV too high (18%). Some of the measured barriers count from H₂ dissolved in the oxide, which could move that first error by 0.1 eV (6%) either way. Those are all in Si, SiGe, SiC or SiO₂, and no other material's, passivant's or step's energy was checked. r²SCAN's anharmonic X–H stretches were on average 2.6% from 12 measured ones, some of them on free surfaces. That failed our check, as it did no better between like cases than predicting no change. Against 10 measured levels of dangling bonds at Si and SiC under SiO₂, HSE06 was 0.58 eV off on average (28% of the gap). That failed our check, as it did no better between like cases than predicting no change. On Si its +1/0 levels were on average 0.31 eV too low (28%), and its 0/−1 levels 0.13 eV too high (12%). On SiC those of a C adatom over a second-layer C, which may not be the measured centre, were 2.01 eV too high (62%). Against 46 measured levels of main-group defects in bulk crystals, placed in the middle of such stacks' channels, HSE06 gave a value for 43, and was 0.13 eV off on average (7% of the gap). That missed our marks, but beat predicting no change between like cases. Against 24 measured levels of transition metals placed likewise, HSE06 was 0.18 eV off on average (13% of the gap). That passed our check. Against 9 measured levels in insulators, which are less surely assigned, HSE06 gave a value for 7, and was 0.54 eV off on average (8% of the insulator's calculated gap), mostly too low. That missed our marks, but beat predicting no change between like cases. Against 36 measured valence offsets at insulators, HSE06 was 0.73 eV off on average (36% of their size), mostly too low. That missed our marks, but beat predicting no change between like cases. HSE06's isotropic hyperfine couplings were a median of 22% from 9 measured ones. That missed our marks, but beat predicting no change between like cases."], "members": [{"member": "2 F", "note": "In HSE06 these two charges are never the lowest together. Bare: In HSE06's charge +2 every held start rebonded, so that the defect left the site at which it was made, or spread into the glass. A level to a charge that stayed includes that rearrangement, which needn't be undone when the carrier returns. With the passivant: In HSE06 these atoms have left their sites in the clean stack, by up to 1.6 Å: in charge +2 and +1, O61. The energies and levels of such a charge include that rearrangement. With the passivant: In charge 0 the atoms ended in different forms in HSE06 and r²SCAN, so part of their difference is one of structure. With the passivant: In HSE06's charge +2 the stack's own anions have bonded to each other (O61–O207), which takes two holes. A level that makes such a bond may be the stack's own, and the search reaches it beside only some defects.", "HSE06": 1.3, "HISS": 1.73, "TASK": 0.11}, {"member": "N", "note": "In HSE06 these two charges are never the lowest together. In HSE06's charge +5 the passivant has left the vacancy's neighbours, and bonds only to O230 and O70. The vacancy has itself moved or spread, so that charge's energies and levels include a rearrangement, which the bare defect's may lack. In HSE06's charge +4 and +3 the passivated vacancy has moved or spread, by the test that the bare one has. Such a charge's energies and levels include that rearrangement. Bare: In HSE06's charge +2 every held start rebonded, so that the defect left the site at which it was made, or spread into the glass. A level to a charge that stayed includes that rearrangement, which needn't be undone when the carrier returns. With the passivant: In HSE06 these atoms have left their sites in the clean stack, by up to 2.5 Å: in charge +5 and +3, Zn50, O184 and O204; in charge +4, N261, Zn50, O184 and O204; in charge +2, Zn50 and O230; in charge +1, N261, Zn53, O184 and O204. The energies and levels of such a charge include that rearrangement. With the passivant: In HSE06's charge +5, +4, +3, +2 and +1 the stack has rebonded well beyond the defect, and an atom over 5 Å away has moved by over 1 Å. Its energy and levels include that rearrangement. "}]}, {"quantity": "the level +2/0 with the passivant, in eV over the valence edge of amorphous InGa₃Zn₂O₈", "methods_and_checks": ["Plane-wave PAW DFT, with waves that fade out about a cutoff of 510 eV and end at 561, the one k-point (¼, ¼, ¼) and 0.01 eV of Gaussian smearing. The meta-GGA r²SCAN and the screened hybrid HSE06 each relaxed all the atoms, at a fixed lattice. The learned potential PET-MAD proposed the forms. Each defect is in its lowest held charge, and a group such as OH is whole unless a note says otherwise. A layer's band edges are calculated apart, in the same functional on a k-mesh, and lined up by the potential at its inner atoms. They are the bulk material's, and lack a thin layer's confinement, though a monolayer's are those of the lone sheet. A crystal's have r²SCAN's shift from spin–orbit coupling, which nothing else has, and a glass's lie in the tails of its bands. Against 10 measured activation energies of H₂'s reaction with dangling bonds and of the H's loss, with zero-point terms, HSE06 was 0.35 eV off on average (16% of their size). That missed our marks, but beat predicting no change between like cases. The others' mean misses were: HISS 0.36 eV (17%), r²SCAN 0.39 eV (18%). At the Si and Ge of a channel, its barriers counted from H₂ in the gas were on average 0.33 eV too low (21%), and its energies to free an H atom 0.48 eV too high (18%). Some of the measured barriers count from H₂ dissolved in the oxide, which could move that first error by 0.1 eV (6%) either way. Those are all in Si, SiGe, SiC or SiO₂, and no other material's, passivant's or step's energy was checked. r²SCAN's anharmonic X–H stretches were on average 2.6% from 12 measured ones, some of them on free surfaces. That failed our check, as it did no better between like cases than predicting no change. Against 10 measured levels of dangling bonds at Si and SiC under SiO₂, HSE06 was 0.58 eV off on average (28% of the gap). That failed our check, as it did no better between like cases than predicting no change. On Si its +1/0 levels were on average 0.31 eV too low (28%), and its 0/−1 levels 0.13 eV too high (12%). On SiC those of a C adatom over a second-layer C, which may not be the measured centre, were 2.01 eV too high (62%). Against 46 measured levels of main-group defects in bulk crystals, placed in the middle of such stacks' channels, HSE06 gave a value for 43, and was 0.13 eV off on average (7% of the gap). That missed our marks, but beat predicting no change between like cases. Against 24 measured levels of transition metals placed likewise, HSE06 was 0.18 eV off on average (13% of the gap). That passed our check. Against 9 measured levels in insulators, which are less surely assigned, HSE06 gave a value for 7, and was 0.54 eV off on average (8% of the insulator's calculated gap), mostly too low. That missed our marks, but beat predicting no change between like cases. Against 36 measured valence offsets at insulators, HSE06 was 0.73 eV off on average (36% of their size), mostly too low. That missed our marks, but beat predicting no change between like cases. HSE06's isotropic hyperfine couplings were a median of 22% from 9 measured ones. That missed our marks, but beat predicting no change between like cases."], "members": [{"member": "2 F", "note": "Bare: In HSE06's charge +2 every held start rebonded, so that the defect left the site at which it was made, or spread into the glass. A level to a charge that stayed includes that rearrangement, which needn't be undone when the carrier returns. With the passivant: In HSE06 these atoms have left their sites in the clean stack, by up to 1.6 Å: in charge +2 and +1, O61. The energies and levels of such a charge include that rearrangement. With the passivant: In charge 0 the atoms ended in different forms in HSE06 and r²SCAN, so part of their difference is one of structure. With the passivant: In HSE06's charge +2 the stack's own anions have bonded to each other (O61–O207), which takes two holes. A level that makes such a bond may be the stack's own, and the search reaches it beside only some defects.", "HSE06": 1.16, "HISS": 1.61, "TASK": 0.18}, {"member": "2 H", "note": "In HSE06's charge +4 the passivant has left the vacancy's neighbours, and bonds only to O96 and O204. That charge's energies and levels are those of the open vacancy with the passivant beside it. In HSE06's charge +3 the passivant has left the vacancy's neighbours, and bonds only to O96 and O204. That charge's energies and levels are those of the open vacancy with the passivant beside it. Bare: In HSE06's charge +2 every held start rebonded, so that the defect left the site at which it was made, or spread into the glass. A level to a charge that stayed includes that rearrangement, which needn't be undone when the carrier returns. With the passivant: In HSE06 these atoms have left their sites in the clean stack, by up to 2.4 Å: in charge +4, O67, O184 and O231; in charge +3, O67 and O184; in charge +2, Zn50. The energies and levels of such a charge include that rearrangement. With the passivant: In charge 0 the atoms ended in different forms in HSE06 and r²SCAN, so part of their difference is one of structure. With the passivant: In HSE06's charge +3 and +2 the stack has rebonded well beyond the defect, and an atom over 5 Å away has moved by over 1 Å. Its energy and levels include that rearrangement.", "HSE06": 3.6, "HISS": 4.26, "TASK": 2.8, "r²SCAN": 2.65}], "agreement": {"margin": 0.05, "HISS against HSE06": {"on_each_member's_sign": {"agree": 2, "disagree": 0}, "on_each_pair's_order": {"agree": 1, "disagree": 0}, "mean_difference": 0.555, "mean_absolute_difference_as_percent_of_the_mean_size": 23.3, "mean_absolute_difference_in_changes_between_members_as_percent_of_their_mean_size": 8.6}, "TASK against HSE06": {"on_each_member's_sign": {"agree": 2, "disagree": 0}, "on_each_pair's_order": {"agree": 1, "disagree": 0}, "mean_difference": -0.89, "mean_absolute_difference_as_percent_of_the_mean_size": 37.4, "mean_absolute_difference_in_changes_between_members_as_percent_of_their_mean_size": 7.4}}}, {"quantity": "the level +1/0 with the passivant, in eV over the valence edge of amorphous InGa₃Zn₂O₈", "methods_and_checks": ["Plane-wave PAW DFT, with waves that fade out about a cutoff of 510 eV and end at 561, the one k-point (¼, ¼, ¼) and 0.01 eV of Gaussian smearing. The meta-GGA r²SCAN and the screened hybrid HSE06 each relaxed all the atoms, at a fixed lattice. The learned potential PET-MAD proposed the forms. Each defect is in its lowest held charge, and a group such as OH is whole unless a note says otherwise. A layer's band edges are calculated apart, in the same functional on a k-mesh, and lined up by the potential at its inner atoms. They are the bulk material's, and lack a thin layer's confinement, though a monolayer's are those of the lone sheet. A crystal's have r²SCAN's shift from spin–orbit coupling, which nothing else has, and a glass's lie in the tails of its bands. Against 10 measured activation energies of H₂'s reaction with dangling bonds and of the H's loss, with zero-point terms, HSE06 was 0.35 eV off on average (16% of their size). That missed our marks, but beat predicting no change between like cases. The others' mean misses were: HISS 0.36 eV (17%), r²SCAN 0.39 eV (18%). At the Si and Ge of a channel, its barriers counted from H₂ in the gas were on average 0.33 eV too low (21%), and its energies to free an H atom 0.48 eV too high (18%). Some of the measured barriers count from H₂ dissolved in the oxide, which could move that first error by 0.1 eV (6%) either way. Those are all in Si, SiGe, SiC or SiO₂, and no other material's, passivant's or step's energy was checked. r²SCAN's anharmonic X–H stretches were on average 2.6% from 12 measured ones, some of them on free surfaces. That failed our check, as it did no better between like cases than predicting no change. Against 10 measured levels of dangling bonds at Si and SiC under SiO₂, HSE06 was 0.58 eV off on average (28% of the gap). That failed our check, as it did no better between like cases than predicting no change. On Si its +1/0 levels were on average 0.31 eV too low (28%), and its 0/−1 levels 0.13 eV too high (12%). On SiC those of a C adatom over a second-layer C, which may not be the measured centre, were 2.01 eV too high (62%). Against 46 measured levels of main-group defects in bulk crystals, placed in the middle of such stacks' channels, HSE06 gave a value for 43, and was 0.13 eV off on average (7% of the gap). That missed our marks, but beat predicting no change between like cases. Against 24 measured levels of transition metals placed likewise, HSE06 was 0.18 eV off on average (13% of the gap). That passed our check. Against 9 measured levels in insulators, which are less surely assigned, HSE06 gave a value for 7, and was 0.54 eV off on average (8% of the insulator's calculated gap), mostly too low. That missed our marks, but beat predicting no change between like cases. Against 36 measured valence offsets at insulators, HSE06 was 0.73 eV off on average (36% of their size), mostly too low. That missed our marks, but beat predicting no change between like cases. HSE06's isotropic hyperfine couplings were a median of 22% from 9 measured ones. That missed our marks, but beat predicting no change between like cases."], "members": [{"member": "2 F", "note": "In HSE06 these two charges are never the lowest together. Bare: In HSE06's charge +2 every held start rebonded, so that the defect left the site at which it was made, or spread into the glass. A level to a charge that stayed includes that rearrangement, which needn't be undone when the carrier returns. With the passivant: In HSE06 these atoms have left their sites in the clean stack, by up to 1.6 Å: in charge +2 and +1, O61. The energies and levels of such a charge include that rearrangement. With the passivant: In charge 0 the atoms ended in different forms in HSE06 and r²SCAN, so part of their difference is one of structure. With the passivant: In HSE06's charge +2 the stack's own anions have bonded to each other (O61–O207), which takes two holes. A level that makes such a bond may be the stack's own, and the search reaches it beside only some defects.", "HSE06": 1.03, "HISS": 1.5, "r²SCAN": 0.26}, {"member": "N", "note": "In HSE06 these two charges are never the lowest together. In HSE06's charge +5 the passivant has left the vacancy's neighbours, and bonds only to O230 and O70. The vacancy has itself moved or spread, so that charge's energies and levels include a rearrangement, which the bare defect's may lack. In HSE06's charge +4 and +3 the passivated vacancy has moved or spread, by the test that the bare one has. Such a charge's energies and levels include that rearrangement. Bare: In HSE06's charge +2 every held start rebonded, so that the defect left the site at which it was made, or spread into the glass. A level to a charge that stayed includes that rearrangement, which needn't be undone when the carrier returns. With the passivant: In HSE06 these atoms have left their sites in the clean stack, by up to 2.5 Å: in charge +5 and +3, Zn50, O184 and O204; in charge +4, N261, Zn50, O184 and O204; in charge +2, Zn50 and O230; in charge +1, N261, Zn53, O184 and O204. The energies and levels of such a charge include that rearrangement. With the passivant: In HSE06's charge +5, +4, +3, +2 and +1 the stack has rebonded well beyond the defect, and an atom over 5 Å away has moved by over 1 Å. Its energy and levels include that rearrangement. "}]}, {"quantity": "the level +4/+3 with the passivant, in eV over the valence edge of amorphous InGa₃Zn₂O₈", "methods_and_checks": ["Plane-wave PAW DFT, with waves that fade out about a cutoff of 510 eV and end at 561, the one k-point (¼, ¼, ¼) and 0.01 eV of Gaussian smearing. The meta-GGA r²SCAN and the screened hybrid HSE06 each relaxed all the atoms, at a fixed lattice. The learned potential PET-MAD proposed the forms. Each defect is in its lowest held charge, and a group such as OH is whole unless a note says otherwise. A layer's band edges are calculated apart, in the same functional on a k-mesh, and lined up by the potential at its inner atoms. They are the bulk material's, and lack a thin layer's confinement, though a monolayer's are those of the lone sheet. A crystal's have r²SCAN's shift from spin–orbit coupling, which nothing else has, and a glass's lie in the tails of its bands. Against 10 measured activation energies of H₂'s reaction with dangling bonds and of the H's loss, with zero-point terms, HSE06 was 0.35 eV off on average (16% of their size). That missed our marks, but beat predicting no change between like cases. The others' mean misses were: HISS 0.36 eV (17%), r²SCAN 0.39 eV (18%). At the Si and Ge of a channel, its barriers counted from H₂ in the gas were on average 0.33 eV too low (21%), and its energies to free an H atom 0.48 eV too high (18%). Some of the measured barriers count from H₂ dissolved in the oxide, which could move that first error by 0.1 eV (6%) either way. Those are all in Si, SiGe, SiC or SiO₂, and no other material's, passivant's or step's energy was checked. r²SCAN's anharmonic X–H stretches were on average 2.6% from 12 measured ones, some of them on free surfaces. That failed our check, as it did no better between like cases than predicting no change. Against 10 measured levels of dangling bonds at Si and SiC under SiO₂, HSE06 was 0.58 eV off on average (28% of the gap). That failed our check, as it did no better between like cases than predicting no change. On Si its +1/0 levels were on average 0.31 eV too low (28%), and its 0/−1 levels 0.13 eV too high (12%). On SiC those of a C adatom over a second-layer C, which may not be the measured centre, were 2.01 eV too high (62%). Against 46 measured levels of main-group defects in bulk crystals, placed in the middle of such stacks' channels, HSE06 gave a value for 43, and was 0.13 eV off on average (7% of the gap). That missed our marks, but beat predicting no change between like cases. Against 24 measured levels of transition metals placed likewise, HSE06 was 0.18 eV off on average (13% of the gap). That passed our check. Against 9 measured levels in insulators, which are less surely assigned, HSE06 gave a value for 7, and was 0.54 eV off on average (8% of the insulator's calculated gap), mostly too low. That missed our marks, but beat predicting no change between like cases. Against 36 measured valence offsets at insulators, HSE06 was 0.73 eV off on average (36% of their size), mostly too low. That missed our marks, but beat predicting no change between like cases. HSE06's isotropic hyperfine couplings were a median of 22% from 9 measured ones. That missed our marks, but beat predicting no change between like cases."], "members": [{"member": "2 H", "note": "In HSE06 these two charges are never the lowest together. In HSE06's charge +4 the passivant has left the vacancy's neighbours, and bonds only to O96 and O204. That charge's energies and levels are those of the open vacancy with the passivant beside it. In HSE06's charge +3 the passivant has left the vacancy's neighbours, and bonds only to O96 and O204. That charge's energies and levels are those of the open vacancy with the passivant beside it. Bare: In HSE06's charge +2 every held start rebonded, so that the defect left the site at which it was made, or spread into the glass. A level to a charge that stayed includes that rearrangement, which needn't be undone when the carrier returns. With the passivant: In HSE06 these atoms have left their sites in the clean stack, by up to 2.4 Å: in charge +4, O67, O184 and O231; in charge +3, O67 and O184; in charge +2, Zn50. The energies and levels of such a charge include that rearrangement. With the passivant: In charge 0 the atoms ended in different forms in HSE06 and r²SCAN, so part of their difference is one of structure. With the passivant: In HSE06's charge +3 and +2 the stack has rebonded well beyond the defect, and an atom over 5 Å away has moved by over 1 Å. Its energy and levels include that rearrangement."}, {"member": "N", "note": "In HSE06 these two charges are never the lowest together. In HSE06's charge +5 the passivant has left the vacancy's neighbours, and bonds only to O230 and O70. The vacancy has itself moved or spread, so that charge's energies and levels include a rearrangement, which the bare defect's may lack. In HSE06's charge +4 and +3 the passivated vacancy has moved or spread, by the test that the bare one has. Such a charge's energies and levels include that rearrangement. Bare: In HSE06's charge +2 every held start rebonded, so that the defect left the site at which it was made, or spread into the glass. A level to a charge that stayed includes that rearrangement, which needn't be undone when the carrier returns. With the passivant: In HSE06 these atoms have left their sites in the clean stack, by up to 2.5 Å: in charge +5 and +3, Zn50, O184 and O204; in charge +4, N261, Zn50, O184 and O204; in charge +2, Zn50 and O230; in charge +1, N261, Zn53, O184 and O204. The energies and levels of such a charge include that rearrangement. With the passivant: In HSE06's charge +5, +4, +3, +2 and +1 the stack has rebonded well beyond the defect, and an atom over 5 Å away has moved by over 1 Å. Its energy and levels include that rearrangement. ", "HSE06": 2.01, "HISS": 2.49, "TASK": 0.69, "r²SCAN": 0.92}]}, {"quantity": "the level +3/+2 with the passivant, in eV over the valence edge of amorphous InGa₃Zn₂O₈", "methods_and_checks": ["Plane-wave PAW DFT, with waves that fade out about a cutoff of 510 eV and end at 561, the one k-point (¼, ¼, ¼) and 0.01 eV of Gaussian smearing. The meta-GGA r²SCAN and the screened hybrid HSE06 each relaxed all the atoms, at a fixed lattice. The learned potential PET-MAD proposed the forms. Each defect is in its lowest held charge, and a group such as OH is whole unless a note says otherwise. A layer's band edges are calculated apart, in the same functional on a k-mesh, and lined up by the potential at its inner atoms. They are the bulk material's, and lack a thin layer's confinement, though a monolayer's are those of the lone sheet. A crystal's have r²SCAN's shift from spin–orbit coupling, which nothing else has, and a glass's lie in the tails of its bands. Against 10 measured activation energies of H₂'s reaction with dangling bonds and of the H's loss, with zero-point terms, HSE06 was 0.35 eV off on average (16% of their size). That missed our marks, but beat predicting no change between like cases. The others' mean misses were: HISS 0.36 eV (17%), r²SCAN 0.39 eV (18%). At the Si and Ge of a channel, its barriers counted from H₂ in the gas were on average 0.33 eV too low (21%), and its energies to free an H atom 0.48 eV too high (18%). Some of the measured barriers count from H₂ dissolved in the oxide, which could move that first error by 0.1 eV (6%) either way. Those are all in Si, SiGe, SiC or SiO₂, and no other material's, passivant's or step's energy was checked. r²SCAN's anharmonic X–H stretches were on average 2.6% from 12 measured ones, some of them on free surfaces. That failed our check, as it did no better between like cases than predicting no change. Against 10 measured levels of dangling bonds at Si and SiC under SiO₂, HSE06 was 0.58 eV off on average (28% of the gap). That failed our check, as it did no better between like cases than predicting no change. On Si its +1/0 levels were on average 0.31 eV too low (28%), and its 0/−1 levels 0.13 eV too high (12%). On SiC those of a C adatom over a second-layer C, which may not be the measured centre, were 2.01 eV too high (62%). Against 46 measured levels of main-group defects in bulk crystals, placed in the middle of such stacks' channels, HSE06 gave a value for 43, and was 0.13 eV off on average (7% of the gap). That missed our marks, but beat predicting no change between like cases. Against 24 measured levels of transition metals placed likewise, HSE06 was 0.18 eV off on average (13% of the gap). That passed our check. Against 9 measured levels in insulators, which are less surely assigned, HSE06 gave a value for 7, and was 0.54 eV off on average (8% of the insulator's calculated gap), mostly too low. That missed our marks, but beat predicting no change between like cases. Against 36 measured valence offsets at insulators, HSE06 was 0.73 eV off on average (36% of their size), mostly too low. That missed our marks, but beat predicting no change between like cases. HSE06's isotropic hyperfine couplings were a median of 22% from 9 measured ones. That missed our marks, but beat predicting no change between like cases."], "members": [{"member": "2 H", "note": "In HSE06 these two charges are never the lowest together. In HSE06's charge +4 the passivant has left the vacancy's neighbours, and bonds only to O96 and O204. That charge's energies and levels are those of the open vacancy with the passivant beside it. In HSE06's charge +3 the passivant has left the vacancy's neighbours, and bonds only to O96 and O204. That charge's energies and levels are those of the open vacancy with the passivant beside it. Bare: In HSE06's charge +2 every held start rebonded, so that the defect left the site at which it was made, or spread into the glass. A level to a charge that stayed includes that rearrangement, which needn't be undone when the carrier returns. With the passivant: In HSE06 these atoms have left their sites in the clean stack, by up to 2.4 Å: in charge +4, O67, O184 and O231; in charge +3, O67 and O184; in charge +2, Zn50. The energies and levels of such a charge include that rearrangement. With the passivant: In charge 0 the atoms ended in different forms in HSE06 and r²SCAN, so part of their difference is one of structure. With the passivant: In HSE06's charge +3 and +2 the stack has rebonded well beyond the defect, and an atom over 5 Å away has moved by over 1 Å. Its energy and levels include that rearrangement."}, {"member": "N", "note": "In HSE06 these two charges are never the lowest together. In HSE06's charge +5 the passivant has left the vacancy's neighbours, and bonds only to O230 and O70. The vacancy has itself moved or spread, so that charge's energies and levels include a rearrangement, which the bare defect's may lack. In HSE06's charge +4 and +3 the passivated vacancy has moved or spread, by the test that the bare one has. Such a charge's energies and levels include that rearrangement. Bare: In HSE06's charge +2 every held start rebonded, so that the defect left the site at which it was made, or spread into the glass. A level to a charge that stayed includes that rearrangement, which needn't be undone when the carrier returns. With the passivant: In HSE06 these atoms have left their sites in the clean stack, by up to 2.5 Å: in charge +5 and +3, Zn50, O184 and O204; in charge +4, N261, Zn50, O184 and O204; in charge +2, Zn50 and O230; in charge +1, N261, Zn53, O184 and O204. The energies and levels of such a charge include that rearrangement. With the passivant: In HSE06's charge +5, +4, +3, +2 and +1 the stack has rebonded well beyond the defect, and an atom over 5 Å away has moved by over 1 Å. Its energy and levels include that rearrangement. ", "HSE06": 1.97, "HISS": 2.48, "TASK": 1.55, "r²SCAN": 1.11}]}, {"quantity": "the level +3/+1 with the passivant, in eV over the valence edge of amorphous InGa₃Zn₂O₈", "methods_and_checks": ["Plane-wave PAW DFT, with waves that fade out about a cutoff of 510 eV and end at 561, the one k-point (¼, ¼, ¼) and 0.01 eV of Gaussian smearing. The meta-GGA r²SCAN and the screened hybrid HSE06 each relaxed all the atoms, at a fixed lattice. The learned potential PET-MAD proposed the forms. Each defect is in its lowest held charge, and a group such as OH is whole unless a note says otherwise. A layer's band edges are calculated apart, in the same functional on a k-mesh, and lined up by the potential at its inner atoms. They are the bulk material's, and lack a thin layer's confinement, though a monolayer's are those of the lone sheet. A crystal's have r²SCAN's shift from spin–orbit coupling, which nothing else has, and a glass's lie in the tails of its bands. Against 10 measured activation energies of H₂'s reaction with dangling bonds and of the H's loss, with zero-point terms, HSE06 was 0.35 eV off on average (16% of their size). That missed our marks, but beat predicting no change between like cases. The others' mean misses were: HISS 0.36 eV (17%), r²SCAN 0.39 eV (18%). At the Si and Ge of a channel, its barriers counted from H₂ in the gas were on average 0.33 eV too low (21%), and its energies to free an H atom 0.48 eV too high (18%). Some of the measured barriers count from H₂ dissolved in the oxide, which could move that first error by 0.1 eV (6%) either way. Those are all in Si, SiGe, SiC or SiO₂, and no other material's, passivant's or step's energy was checked. r²SCAN's anharmonic X–H stretches were on average 2.6% from 12 measured ones, some of them on free surfaces. That failed our check, as it did no better between like cases than predicting no change. Against 10 measured levels of dangling bonds at Si and SiC under SiO₂, HSE06 was 0.58 eV off on average (28% of the gap). That failed our check, as it did no better between like cases than predicting no change. On Si its +1/0 levels were on average 0.31 eV too low (28%), and its 0/−1 levels 0.13 eV too high (12%). On SiC those of a C adatom over a second-layer C, which may not be the measured centre, were 2.01 eV too high (62%). Against 46 measured levels of main-group defects in bulk crystals, placed in the middle of such stacks' channels, HSE06 gave a value for 43, and was 0.13 eV off on average (7% of the gap). That missed our marks, but beat predicting no change between like cases. Against 24 measured levels of transition metals placed likewise, HSE06 was 0.18 eV off on average (13% of the gap). That passed our check. Against 9 measured levels in insulators, which are less surely assigned, HSE06 gave a value for 7, and was 0.54 eV off on average (8% of the insulator's calculated gap), mostly too low. That missed our marks, but beat predicting no change between like cases. Against 36 measured valence offsets at insulators, HSE06 was 0.73 eV off on average (36% of their size), mostly too low. That missed our marks, but beat predicting no change between like cases. HSE06's isotropic hyperfine couplings were a median of 22% from 9 measured ones. That missed our marks, but beat predicting no change between like cases."], "members": [{"member": "H", "note": "In HSE06's charge +3 the passivant has left the vacancy's neighbours, and bonds only to O96. That charge's energies and levels are those of the open vacancy with the passivant beside it. Bare: In HSE06's charge +2 every held start rebonded, so that the defect left the site at which it was made, or spread into the glass. A level to a charge that stayed includes that rearrangement, which needn't be undone when the carrier returns. With the passivant: In r²SCAN charge +3 lies 0.91 eV lower, by its relaxation alone, once the defect has moved to a site nearby, which isn't counted here.", "HSE06": 3.14, "HISS": 3.8, "TASK": 2.22, "r²SCAN": 2.07}, {"member": "N", "note": "In HSE06's charge +5 the passivant has left the vacancy's neighbours, and bonds only to O230 and O70. The vacancy has itself moved or spread, so that charge's energies and levels include a rearrangement, which the bare defect's may lack. In HSE06's charge +4 and +3 the passivated vacancy has moved or spread, by the test that the bare one has. Such a charge's energies and levels include that rearrangement. Bare: In HSE06's charge +2 every held start rebonded, so that the defect left the site at which it was made, or spread into the glass. A level to a charge that stayed includes that rearrangement, which needn't be undone when the carrier returns. With the passivant: In HSE06 these atoms have left their sites in the clean stack, by up to 2.5 Å: in charge +5 and +3, Zn50, O184 and O204; in charge +4, N261, Zn50, O184 and O204; in charge +2, Zn50 and O230; in charge +1, N261, Zn53, O184 and O204. The energies and levels of such a charge include that rearrangement. With the passivant: In HSE06's charge +5, +4, +3, +2 and +1 the stack has rebonded well beyond the defect, and an atom over 5 Å away has moved by over 1 Å. Its energy and levels include that rearrangement. ", "HSE06": 1.94, "HISS": 2.53, "TASK": 1.34, "r²SCAN": 1.06}], "agreement": {"margin": 0.05, "HISS against HSE06": {"on_each_member's_sign": {"agree": 2, "disagree": 0}, "on_each_pair's_order": {"agree": 1, "disagree": 0}, "mean_difference": 0.625, "mean_absolute_difference_as_percent_of_the_mean_size": 24.6, "mean_absolute_difference_in_changes_between_members_as_percent_of_their_mean_size": 5.8}, "TASK against HSE06": {"on_each_member's_sign": {"agree": 2, "disagree": 0}, "on_each_pair's_order": {"agree": 1, "disagree": 0}, "mean_difference": -0.76, "mean_absolute_difference_as_percent_of_the_mean_size": 29.9, "mean_absolute_difference_in_changes_between_members_as_percent_of_their_mean_size": 26.7}, "r²SCAN against HSE06": {"on_each_member's_sign": {"agree": 2, "disagree": 0}, "on_each_pair's_order": {"agree": 1, "disagree": 0}, "mean_difference": -0.975, "mean_absolute_difference_as_percent_of_the_mean_size": 38.4, "mean_absolute_difference_in_changes_between_members_as_percent_of_their_mean_size": 15.8}}}]}